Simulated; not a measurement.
{"formula": "Sr2Au2Bi", "space_group": "Cmmm", "property": "electron–phonon coupling and superconductivity", "method": {"name": "An attempt at harmonic phonons and their coupling to the electrons by linear response in PBEsol, with spin–orbit coupling, and then at the isotropic Eliashberg equations, with an assumed μ* of 0.13, the conventional value (arXiv:cond-mat/9604124), which we take at the phonons' root mean square energy", "program": "dft"}, "notes": ["The second relaxation and the linear response have no dispersion forces.", "The second relaxation has no spin–orbit coupling.", "It's in PBEsol since we don't run r²SCAN's linear response with spin–orbit coupling."], "caution": "Some of these results are doubtful; see the notes after them.", "values": {"electron_phonon_coupling_lambda": null, "superconducting_temperature_K": null}, "structure": {"cell": {"a": 4.697, "b": 15.349, "c": 3.868}, "sites": [["Sr", "4i", 0, 0.127, 0], ["Au", "4j", 0, 0.2985, 0.5], ["Bi", "2c", 0.5, 0, 0.5]], "relaxed_in": "r²SCAN+rVV10", "starting_structure": "a calculated one from the Open Quantum Materials Database"}, "ground_state": {"method": "r²SCAN+rVV10", "program": "dft", "energy_above_hull_meV_per_atom": 11, "magnetic_order": "none"}, "notes_on_the_results": {"notes": ["No value is given. In PBEsol it has an imaginary harmonic phonon, of 2.3i meV at q = (0.4, 1, 0.25) in the reciprocal axes of the cell that is given. The crystal may distort, or be held by its atoms' own motion, or the functional may be wrong. A mode this small can also come from too few k-points. In that phonon, Bi has 78% of the atoms' mean square displacement and Sr 16%. That displacement is 83% along c and 16% along a. Of the mean square motion between Bi and its nearest neighbours (Au), 1% is along the bonds and the rest across them. There were 3 runs, in which the phonons' mesh, the k-points and the Fermi surface's mesh stood for supercells of the following widths. At 11, 34 and 92 Å, some phonons came out imaginary between the calculated wavevectors. At 13, 39 and 103 Å, some phonons came out imaginary between the calculated wavevectors, and λ was 0.45. At 15, 30 and 91 Å, a calculated phonon was imaginary, at 2.3i meV. The last run that gave numbers is the one at 13, 39 and 103 Å.", "The run's numbers follow all the same. They may be far off.", "The DFT code relaxed the crystal again in PBEsol, where its volume is 1.6% smaller. Linear response gave its harmonic phonons and their coupling to the electrons, with spin–orbit coupling, on a mesh that stands for a supercell 13 Å wide. The electrons' smearing of 0.4 eV, with which the phonons were calculated, can hide a weak charge-density wave. For the sums over the Fermi surface, the phonons and their coupling were interpolated onto a much denser mesh.", "Coupling: λ = 0.45, with 0.31 states per eV per atom at PBEsol's Fermi level. The phonons that couple have a logarithmic mean of 5.1 meV and a root mean square of 7.2 meV, so λ⟨ω²⟩ = 24 meV². That product goes inversely as the mass of the atoms that move, so it weighs light atoms most, and compares the strength of scattering only between crystals of like masses. The highest phonon is 17.8 meV.", "Phonons under 4.9 meV give half of λ. By wavevector, the 27% of the zone that couples most strongly gives half. The three lowest of the 15 branches give 61%. By the atoms that move, Sr gives 0.08, Au gives 0.18 and Bi gives 0.19.", "Transition: the isotropic Eliashberg equations give 0.21 K with an assumed repulsion of μ* = 0.13 at the phonons' root mean square energy, 0.40 K with 0.10 and none down to 0.1 K with 0.16. McMillan's formula gives 0.25 K, and Allen and Dynes's 0.25 K.", "The anisotropic equations, which let the gap vary over the Fermi surface as it can in a clean crystal, and follow the density of states away from the Fermi level, give 0.79 K. At a quarter of that temperature, the middle 90% of the states at the Fermi level have gaps of 0.016 to 0.152 meV, a spread of 227% of their mean. With a transition under 1 K, that spread is unsure, and isn't among the values.", "The coupling makes the electrons 1 + λ = 1.45 times as heavy, and with that their heat capacity over the temperature is γ = 5.24 mJ/(mol K²) per formula unit. The bands alone give a plasma energy of E = 4.1 eV and a Fermi speed of v = 0.76 × 10⁶ m/s, in the mean over directions. Without defects, the London penetration depth is then ħc√(1 + λ)/E = 58 nm. Mitrović's fit gives a superconducting gap of Δ = 0.0316 meV for the isotropic transition, and so a coherence length of ħv/(πΔ(1 + λ)) = 3440 nm.", "With an eighth of the points on the mesh for the Fermi surface, λ comes out within 1%, and the transition within 0.1 K. The full mesh's density of states is within 3% of the converged one. These numbers are from the run at 13, 39 and 103 Å. At q = (0, 1, 0), q = (0, 1, 0.5), q = (0.5, 0.5, 0) and q = (0.5, 0.5, 0.5) in the reciprocal axes of the cell that is given, where a distortion would double the primitive cell, the phonons are merely interpolated, so an instability there could be missed. The usual correction of the interpolated phonons, from a finer mesh of k-points, couldn't be had, so they are interpolated plainly, which can put λ a fifth or more off."], "on_the_method": {"known_error": "In our tests on 11 heavy superconductors it gave 0.4 to 3.4 times the measured transition temperatures, and typically 0.8 times. Those runs had passed the checks that this one failed."}}, "run_times": {"this_property": ["PBEsol single point, 2 runs (5 atoms): 4 s (80 k-points) and 7 s (640 k-points) on 4 vCPUs (AMD EPYC).", "PBEsol relaxation (5 atoms, 270 k-points, 5 steps): 7 s on 4 vCPUs (AMD EPYC).", "PBEsol+SOC DFPT electron–phonon coupling with its ground state, Boltzmann resistivity and Eliashberg equations, completed despite an imaginary phonon, 2 runs (5 atoms): 42 min (405 k-points, 15-point q-mesh, 7,680-point fine k- and q-mesh) and 3.9 h (160 k-points, 20-point q-mesh, 4,320-point fine k- and q-mesh) on 60 vCPUs (Intel Xeon).", "PBEsol+SOC DFPT electron–phonon coupling with its ground state, Boltzmann resistivity and Eliashberg equations (5 atoms, 324 k-points, 12-point q-mesh, 6,144-point fine k- and q-mesh): 64 min on 60 vCPUs (Intel Xeon).", "Together these used 340 vCPU-hours."]}}